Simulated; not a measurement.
{"formula": "Sr2ZnSnO5", "space_group": "Cmc2_1", "property": "orbital make-up of the electronic states", "method": {"name": "r²SCAN, with Löwdin's projections of the states", "program": "our DFT code", "known_error": "In our tests on 61 crystals, our DFT code and VASP agreed within 0.05 eV on a centre and 1 point on a share nine times in ten, but another choice of orbitals often changes a share by 10 to 60% of itself, and typically moves a centre by 0.1 eV, or by 0.3 for an early metal's d and 0.7 for a metal's p."}, "notes": ["Our DFT code projects the states on free atoms' orbitals, made orthogonal by Löwdin's method, and our own script averages over energy, so counts and shares are approximate.", "A shell's centre is the mean energy of the middle 80% of its filled states, over all its element's atoms, and its marks are the means around their 10% and 90% points. Its count includes its share of the bonds, so a formally empty shell has one too.", "What a shell has below the lowest energy that is counted, as in the 2s bands of N, O and F, is left out, so its count can be short.", "In our tests against measurement (in arXiv:1505.05245 and arXiv:2007.11150), r²SCAN put the d states of Zn and Cd 1.6 to 3.2 eV too high.", "Energies are from the valence-band top, and states are counted down to −12 eV, or −17 for Zn 3d and Sn 5s. A shell may have gaps between its marks, so its centre is a mean and needn't be a level. Weight in a distant band can pull a mark far out, and the centre too.", "The shares of the highest filled and the lowest empty state are means over any states that are degenerate with them. Those within 0.3 eV can differ, since a flatter band nearby can outweigh that state.", "The empty d shell of Sr is projected on for the shares, and not for the counts.", "The d shell of Sr is wide enough to take in part of the neighbours' states, so its weight in the filled states can be too high.", "These states are calculated without spin–orbit coupling, which would split Sn 5p.", "The remaining notes are on the crystal's structure and ground state.", "The gap of an oxide of Zn, Cd, In or tetravalent Sn in r²SCAN is often half the real one."], "caution": "Some of these results are doubtful; see the notes after them.", "structure": {"cell": {"a": 3.305, "b": 14.142, "c": 10.568}, "sites": [["Sr", "4a", 0, 0.1007, 0], ["Sr", "4a", 0, 0.1309, 0.3769], ["Zn", "4a", 0, 0.4608, 0.2296], ["Sn", "4a", 0, 0.2143, 0.6637], ["O", "4a", 0, 0.067, 0.6385], ["O", "4a", 0, 0.28, 0.033], ["O", "4a", 0, 0.3055, 0.2901], ["O", "4a", 0, 0.357, 0.6814], ["O", "4a", 0, 0.4971, 0.8982]], "relaxed_in": "r²SCAN", "starting_structure": "a calculated one from the Alexandria database"}, "values": {"filled_shells": {"Zn 3d": {"electrons_per_atom": 9.9, "centre_eV": -4.61, "lower_mark_eV": -5.4, "upper_mark_eV": -2.3}, "Sn 5s": {"electrons_per_atom": 0.7, "centre_eV": -6.31, "lower_mark_eV": -7.1, "upper_mark_eV": -4.8}, "Sn 5p": {"electrons_per_atom": 0.9, "centre_eV": -3.69, "lower_mark_eV": -4.9, "upper_mark_eV": -2.4}, "O 2p": {"electrons_per_atom": 5.2, "centre_eV": -1.93, "lower_mark_eV": -4.7, "upper_mark_eV": -0.5}}, "shares_within_0.3_eV_of_the_valence_band_top_percent": {"O 2p": 81, "Zn 3d": 13, "Sr 4d": 3, "the rest": 2}, "shares_within_0.3_eV_of_the_conduction_band_bottom_percent": {"Sn 5s": 21, "O 2p": 18, "Sr 4d": 8, "Zn 3d": 1, "the rest": 53}, "shares_of_the_highest_filled_state_percent": {"O 2p": 81, "Zn 3d": 14, "Sr 4d": 3, "the rest": 2}, "shares_of_the_lowest_empty_state_percent": {"Sn 5s": 21, "O 2p": 14, "Sr 4d": 8, "Zn 3d": 1, "the rest": 57}}, "ground_state": {"method": "r²SCAN", "program": "our DFT code", "energy_above_hull_meV_per_atom": 67, "magnetic_order": "none"}, "notes_on_the_results": {"notes": ["The rest of the states lies in shells that aren't named, such as most elements' outer s, or in no orbital, as between the atoms. At the conduction-band bottom it is so large that the named shells are a poor description. Most metals' empty p shells aren't projected on, so their neighbours' counts and shares take in part of that weight."]}, "run_times": {"this_property": ["Our DFT code, r²SCAN single point with density of states, 2 runs (18 atoms, 192 k-points, 1,734-point k-mesh for the density of states): 1.9 to 2.0 min each on 16 vCPUs (AMD EPYC).", "Of these, the runs added for the analysis of the shells (methods run: r²SCAN) used 33 vCPU-minutes.", "Of these, the runs added for the analysis of the band edges (methods run: r²SCAN) used 30 vCPU-minutes.", "A calculation may also rest on runs that weren't added for it."]}}